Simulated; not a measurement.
{"formula": "Hf3TiSn2C2", "space_group": "P3m1", "property": "electric field gradients and quadrupole couplings", "method": {"name": "r²SCAN", "program": "dft", "known_error": "In our tests on 74 crystals, 83 quadrupole couplings of various elements lay typically 10% from the measured ones, and within 25% four times in five, though small ones can be far off."}, "notes": ["The gradients are for atoms at rest. Vzz is the tensor's principal value of largest size. A coupling is the size of eQVzz/h, for the isotope's tabulated quadrupole moment Q (Stone, IAEA, INDC(NDS)-0833, 2021). A site's number counts its element's sites in the structure's order.", "Spin–orbit coupling is left out, which can move the gradients at and beside Hf and Sn. In our tests it moved some heavy elements' by next to nothing, and Bi's in Bi₂Se₃ by over half."], "structure": {"cell": {"a": 3.294, "c": 14.254}, "sites": [["Hf", "1a", 0, 0, 0], ["Hf", "1a", 0, 0, 0.3366], ["Hf", "1b", "1/3", "2/3", 0.51], ["Ti", "1b", "1/3", "2/3", 0.8378], ["Sn", "1a", 0, 0, 0.679], ["Sn", "1b", "1/3", "2/3", 0.1685], ["C", "1c", "2/3", "1/3", 0.4234], ["C", "1c", "2/3", "1/3", 0.9136]], "relaxed_in": "r²SCAN", "starting_structure": "a calculated one from the Open Quantum Materials Database"}, "values": {"sites": {"Hf1": {"Vzz_1e21_V_per_m2": 11.8, "asymmetry": 0.0, "isotope": "177Hf", "quadrupole_coupling_size_MHz": 960, "highest_NQR_line_MHz": 206}, "Hf2": {"Vzz_1e21_V_per_m2": 10.0, "asymmetry": 0.0, "isotope": "177Hf", "quadrupole_coupling_size_MHz": 816, "highest_NQR_line_MHz": 175}, "Hf3": {"Vzz_1e21_V_per_m2": 9.93, "asymmetry": 0.0, "isotope": "177Hf", "quadrupole_coupling_size_MHz": 810, "highest_NQR_line_MHz": 173}, "Ti": {"Vzz_1e21_V_per_m2": 1.43, "asymmetry": 0.0, "Vzz_axis": "along c", "isotope": "49Ti", "quadrupole_coupling_size_MHz": 8.54, "highest_NQR_line_MHz": 1.83}, "Sn1": {"Vzz_1e21_V_per_m2": -29.4, "asymmetry": 0.0}, "Sn2": {"Vzz_1e21_V_per_m2": -28.1, "asymmetry": 0.0}, "C1": {"Vzz_1e21_V_per_m2": 0.21, "asymmetry": 0.0}, "C2": {"Vzz_1e21_V_per_m2": 0.14, "asymmetry": 0.0}}}, "ground_state": {"method": "r²SCAN", "program": "dft", "energy_above_hull_meV_per_atom": 14, "magnetic_order": "none"}, "notes_on_the_results": {"notes": ["At Hf1, Hf2, Hf3, Sn1, Sn2, C1 and C2, a coarser mesh of k-points may change the gradient by up to a quarter, or by 0.04 × 10²¹ V/m² where it is small."]}, "run_times": {"this_property": ["r²SCAN single point with electric field gradients, 2 runs (8 atoms): 16 s (1,805 k-points) and 34 s (3,750 k-points) on 16 vCPUs (AMD EPYC)."]}}